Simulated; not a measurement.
{"formula": "MgMn2Pt9", "space_group": "P4/mmm", "property": "relaxed structure and formation energy", "method": {"name": "r²SCAN", "program": "our DFT code", "known_error": "On magnetic metals in our tests, it missed measured formation enthalpies by 0.08 eV per atom and volumes by 2% on average. Its competing phases and elements may have used any of our builds. Put on one zero, their energies agreed within 0.13 meV per atom in nine of ten, but about one magnetic run in fifty ended in another state."}, "notes": ["A learned potential took the relaxation's first steps, and DFT finished it. No distortion of lower symmetry was looked for, except any that an order of spins or orbitals brings, so the crystal may be unstable against one.", "The values with spin–orbit coupling rest on a further run, with no atom moved and the spins started along c. All the others leave it out. In our tests on six compounds, our DFT code and VASP differed by 0.01 eV per atom on average in the coupling's effect on the formation energy.", "The hull is built from a list of measured and predicted phases of these elements, in the same method. Most of those were relaxed by a learned potential and then loosely by DFT, which in a few left the potential's cell as it was.", "In our tests the cohesive energies of 22 transition metals missed by 0.4 eV per atom on average, and a compound carries its elements' errors in proportion.", "The states at the Fermi level are averaged over about 0.1 eV.", "A label such as Pt1 counts that element's sites, in the structure's order.", "The formation energy is relative to hcp Mg, antiferromagnetic δ-Mn (lower in r²SCAN than its usual form) and fcc Pt.", "Our list of phases has no other structure of this formula, so none was compared.", "r²SCAN can give a metal moments that are too large, or that the real one lacks, and can choose the wrong order."], "caution": "Some of these results are doubtful; see the notes after them.", "structure": {"cell": {"a": 3.916, "c": 11.744}, "sites": [["Mg", "1a", 0, 0, 0], ["Mn", "2g", 0, 0, 0.3339], ["Pt", "1c", 0.5, 0.5, 0], ["Pt", "2e", 0, 0.5, 0.5], ["Pt", "2h", 0.5, 0.5, 0.3337], ["Pt", "4i", 0, 0.5, 0.1684]], "relaxed_in": "r²SCAN", "before_relaxation": {"source": "a calculated one from the Alexandria database", "space_group": "P4/mmm", "cell": {"a": 3.94, "c": 11.8}, "sites": [["Mg", "1a", 0, 0, 0], ["Mn", "2g", 0, 0, 0.3336], ["Pt", "1c", 0.5, 0.5, 0], ["Pt", "2e", 0, 0.5, 0.5], ["Pt", "2h", 0.5, 0.5, 0.3342], ["Pt", "4i", 0, 0.5, 0.1696]]}}, "values": {"formation_energy_eV_per_atom": -0.554, "energy_above_hull_meV_per_atom": 0, "cohesive_energy_eV_per_atom": 5.5, "band_gap_eV": 0.0, "states_at_fermi_level_per_eV_per_atom": 0.77, "unenhanced_sommerfeld_coefficient_mJ_per_K2_per_mol_of_atoms": 1.81, "density_g_per_cm3": 17.43, "volume_Å3_per_atom": 15.01, "magnetic_order": "antiferromagnetic", "kind_of_order_is_decided_in_this_method": false, "net_moment_μB_per_formula_unit": 0.0, "formation_energy_with_spin_orbit_eV_per_atom": -0.529, "band_gap_with_spin_orbit_eV": 0.0, "states_at_fermi_level_with_spin_orbit_per_eV_per_atom": 0.79, "dimensions_of_bonding": 3, "is_polar": false, "nearest_neighbours_Å": {"Mn–Pt": 2.76, "Pt–Pt": 2.76, "Mg–Pt": 2.77}, "neighbours": {"Mg": "12 Pt (4 at 2.77 and 8 at 2.78 Å) [cuboctahedron]", "Mn": "12 Pt (8 at 2.76 and 4 at 2.77 Å) [cuboctahedron]", "Pt1": "4 Mg at 2.77 Å and 8 Pt at 2.78 Å [cuboctahedron]", "Pt2": "4 Mn at 2.76 Å and 8 Pt at 2.77 Å [cuboctahedron]", "Pt3": "8 Pt (4 at 2.76 and 4 at 2.77 Å) and 4 Mn at 2.77 Å [cuboctahedron]", "Pt4": "8 Pt (2 at 2.76, 4 at 2.77 and 2 at 2.78 Å), 2 Mn at 2.76 Å and 2 Mg at 2.78 Å [cuboctahedron]"}, "shortest_distances_of_other_pairs_Å": {"Mn–Mn": 3.9, "Mg–Mg": 3.92, "Mg–Mn": 3.92}, "lowest_mixture_of_other_formulas": [{"formula": "MgMn3Pt12", "space_group": "P4/mmm", "share_of_atoms": 0.667, "formation_energy_eV_per_atom": -0.544, "structure_is_from": "Alexandria"}, {"formula": "MgMnPt6", "space_group": "P4/mmm", "share_of_atoms": 0.333, "formation_energy_eV_per_atom": -0.572, "structure_is_from": "Alexandria"}], "energy_above_that_mixture_meV_per_atom": -1}, "notes_on_the_results": {"notes": ["The relaxed crystal is itself among the listed phases, one from Alexandria.", "The magnetic order is undecided, since the lowest states are too close to rank with confidence."]}, "run_times": {"relaxation_and_ground_state": ["The learned potential PET-OMat, first guess at the structure, which DFT may not use (12 atoms): 8 s on 4 vCPUs (AMD EPYC).", "Our DFT code, r²SCAN single point, 6 runs (12 atoms, spin-polarised): from 16 s (50 k-points) to 34 s (243 k-points, light settings) on 4 vCPUs (AMD EPYC), summing to 2.6 min.", "Our DFT code, r²SCAN single point, 14 runs (spin-polarised): from 9 s (24 atoms, 100 k-points, light settings) to 56 s (48 atoms, 64 k-points, light settings) on 16 vCPUs (AMD EPYC), summing to 4.9 min.", "Our DFT code, r²SCAN relaxation, 3 runs (spin-polarised): from 14 s (12 atoms, 196 k-points, 5 steps) to 55 s (24 atoms, 324 k-points, 4 steps) on 16 vCPUs (AMD EPYC), summing to 92 s.", "Our DFT code, r²SCAN single point with band energies (24 atoms, 324 k-points, bands at 77 k-points, spin-polarised): 69 s on 16 vCPUs (AMD EPYC).", "Our DFT code, r²SCAN single point with density of states (24 atoms, 98 k-points, 784-point k-mesh for the density of states, spin-polarised): 52 s on 16 vCPUs (AMD EPYC).", "Our DFT code, r²SCAN+SOC single point with density of states (24 atoms, 98 k-points, 784-point k-mesh for the density of states): 2.9 min on 16 vCPUs (AMD EPYC).", "Together these used 3.2 vCPU-hours."]}}